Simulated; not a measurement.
{"material": "amorphous Al₇₄Si₂₆ oxide", "family": "silicate glasses and oxynitrides", "design": {"base": "Al", "second": "Si", "second_percent": 26, "third": null, "third_percent": 0, "fourth": null, "fourth_percent": 0, "nitrogen": 0}, "nominal_atomic_percent": {"Al": 28.14, "O": 61.98, "Si": 9.89}, "method": "One cell of this glass, which learned potentials quenched from the melt and DFT then relaxed. One cell's values scatter about the glass's. Springs kept the hot anions from pairing. So fast a quench leaves more disorder than a real glass has, and the composition may really crystallise or unmix. VASP then calculated the cells in r²SCAN+rVV10 at one k-point, without spin. A cell counts as relaxed if no force is over 0.15 eV/Å. A learned potential proposes how the ions follow a strain or a field, and directions in which it slides are pinned. That can leave one cell's modulus a fifth too high. The moduli are Voigt's averages, an upper bound. Neighbours are counted within 1.32 times the cation's usual distance to its three nearest anions, and their means are over the cations. The mean bond length averages each kind of bond's median. The formation energy is from the elements' crystals and molecules, whose runs had their own cutoff and k-meshes, with no correction. The electrons' responses are plain r²SCAN's. The spectrum is of independent electrons on a finer mesh, with the empty bands raised by HSE06's shift. Tauc's line is fitted where α is 30,000 to 200,000 per cm, and no gap is given where it ends well below the cells' lowest transitions. The index is at 633 nm, from ε∞ in a finite field, with that spectrum's dispersion.", "check_against_measurements": {"summary": "Against measurements on dense films and bulk glasses of oxides and oxynitrides, this method's mean error, and its root-mean-square error in a change, were: density 1% low and 5% (45 cases); Young's modulus 18% low and 21% (29 cases); index 1% high and 3% (34 cases); dielectric constant κ 3% low and 37% (76 cases); Tauc gap 13% low and 23% (31 cases, and 1 with no value). Over amorphous materials of all sorts, they were 1% high and 2% for 50 bond lengths, and 1% high and 13% for 53 coordination numbers. No formation energy or thermal conductivity was compared.", "properties": {"density": {"bar": "met", "least_change_taken_as_resolved": "12%"}, "Young's modulus": {"bar": "missed, with an error in a change of 21% (23% among films), against a bar of 11% and 64% for predicting no change", "least_change_taken_as_resolved": "26%"}, "refractive index": {"bar": "missed, with an error in a change of 4.1% among films, against a bar of 3.5% and 19% for predicting no change", "least_change_taken_as_resolved": "7%"}, "dielectric constant κ": {"bar": "missed, with an error in a change of 37% (45% among films), against a bar of 15% and 90% for predicting no change", "least_change_taken_as_resolved": "45%"}, "Tauc gap": {"bar": "missed, with an error in a change of 23%, against a bar of 9% and 39% for predicting no change", "least_change_taken_as_resolved": "26%"}, "mean bond length": {"bar": "missed, with an error in a change of 2.7% among films, against a bar of 2% and 22% for predicting no change", "least_change_taken_as_resolved": "4%"}, "mean coordination number": {"bar": "missed, with an error in a change of 13% (15% among films), against a bar of 10% and 69% for predicting no change", "least_change_taken_as_resolved": "17%"}}}, "atoms_in_the_cell": {"Al": 28, "O": 62, "Si": 10}, "density_g_per_cm3": 2.731, "youngs_modulus_gpa": 108.171, "mean_coordination": 4.316, "mean_bond_length_angstrom": 1.747, "formation_energy_ev_per_atom": -3.121, "static_dielectric_constant": 6.081, "refractive_index": 1.583, "tauc_gap_ev": 5.966, "bulk_modulus_gpa": 69.979, "shear_modulus_gpa": 43.534, "electronic_dielectric_constant": 2.474, "hse06_gap_between_levels_at_gamma_ev": 5.768, "failures": [], "structure_from_the_learned_potential": {"cubic_cell_side_angstrom": 10.757, "positions_angstrom": {"Al": [[0.934, 10.242, 3.935], [8.503, 1.614, 7.735], [1.867, 2.519, 9.122], [10.525, 1.934, 5.428], [2.294, 9.225, 1.15], [5.227, 2.356, 8.14], [8.634, 5.396, 1.214], [9.412, 2.223, 0.362], [6.493, 0.547, 10.341], [3.003, 6.189, 6.443], [3.281, 6.741, 0.888], [2.622, 8.193, 8.863], [5.899, 1.811, 2.632], [9.202, 10.197, 5.549], [4.919, 10.077, 7.863], [8.999, 1.0, 3.048], [9.532, 4.078, 3.258], [0.619, 8.136, 6.33], [5.084, 7.386, 7.992], [6.583, 3.091, 5.825], [6.4, 4.443, 3.156], [2.27, 7.73, 3.739], [1.995, 10.703, 6.96], [10.265, 9.945, 1.148], [7.045, 8.378, 5.919], [6.542, 3.35, 0.029], [6.385, 9.948, 3.68], [0.836, 5.096, 4.97]], "O": [[9.719, 5.441, 7.295], [9.731, 0.873, 1.474], [0.271, 9.988, 10.327], [7.554, 9.851, 5.083], [1.011, 3.98, 8.586], [3.248, 2.156, 4.974], [9.194, 1.082, 6.203], [3.099, 10.644, 0.705], [3.264, 6.731, 8.085], [5.086, 0.481, 3.805], [4.236, 8.837, 8.879], [7.097, 9.725, 10.563], [5.004, 3.399, 6.544], [3.718, 2.0, 2.377], [6.229, 6.641, 9.023], [2.532, 10.747, 3.546], [3.094, 7.99, 2.214], [0.609, 4.136, 3.168], [1.615, 8.98, 7.584], [9.556, 2.425, 3.956], [7.951, 6.939, 5.908], [5.784, 8.252, 4.63], [6.063, 8.827, 7.274], [9.796, 5.299, 4.721], [7.335, 4.954, 0.007], [8.938, 9.0, 1.593], [0.11, 1.929, 10.148], [5.493, 0.669, 8.86], [10.277, 5.976, 1.523], [9.242, 0.38, 8.753], [9.325, 3.055, 8.154], [9.281, 3.624, 1.372], [1.26, 6.337, 3.557], [2.967, 2.293, 10.483], [0.987, 0.604, 5.576], [2.175, 5.453, 1.243], [5.387, 5.681, 3.786], [6.094, 3.401, 1.741], [1.205, 6.462, 6.203], [0.286, 3.494, 6.104], [9.933, 10.572, 3.962], [7.468, 7.174, 0.664], [2.362, 7.952, 10.596], [1.256, 0.839, 8.352], [6.357, 9.018, 2.229], [7.723, 4.336, 5.866], [8.013, 5.063, 2.872], [5.045, 6.392, 6.412], [5.498, 3.38, 9.461], [3.708, 10.703, 6.804], [2.697, 4.545, 5.777], [7.314, 0.721, 2.884], [5.358, 1.173, 0.818], [3.162, 2.547, 7.737], [0.861, 9.503, 2.171], [6.857, 1.969, 7.186], [6.247, 2.925, 4.11], [7.694, 1.955, 10.514], [4.912, 6.281, 0.528], [9.84, 8.881, 6.396], [3.426, 7.115, 4.878], [1.305, 8.755, 4.786]], "Si": [[3.426, 3.157, 6.229], [7.441, 8.803, 1.084], [10.73, 0.48, 9.354], [10.476, 4.032, 7.647], [0.901, 5.462, 2.194], [3.68, 1.359, 0.801], [6.34, 6.302, 10.55], [5.045, 6.828, 4.82], [3.58, 1.12, 3.781], [8.732, 5.562, 5.977]]}}, "structure_relaxed_by_dft": {"cubic_cell_side_angstrom": 10.724, "positions_angstrom": {"Al": [[0.922, 10.213, 3.924], [8.473, 1.625, 7.731], [1.846, 2.525, 9.115], [10.491, 1.939, 5.407], [2.288, 9.178, 1.133], [5.196, 2.356, 8.121], [8.605, 5.408, 1.203], [9.387, 2.222, 0.351], [6.482, 0.533, 10.312], [2.995, 6.182, 6.417], [3.284, 6.696, 0.873], [2.603, 8.149, 8.831], [5.867, 1.809, 2.625], [9.174, 10.185, 5.541], [4.907, 10.053, 7.835], [8.962, 1.007, 3.026], [9.5, 4.071, 3.236], [0.595, 8.105, 6.311], [5.071, 7.366, 7.96], [6.559, 3.075, 5.812], [6.373, 4.436, 3.147], [2.252, 7.72, 3.716], [1.989, 10.674, 6.933], [10.235, 9.899, 1.148], [7.042, 8.367, 5.901], [6.519, 3.335, 0.027], [6.362, 9.914, 3.667], [0.85, 5.076, 4.951]], "O": [[9.682, 5.446, 7.283], [9.694, 0.858, 1.453], [0.288, 9.948, 10.3], [7.533, 9.843, 5.064], [1.008, 4.002, 8.588], [3.225, 2.158, 4.963], [9.171, 1.096, 6.201], [3.092, 10.602, 0.701], [3.258, 6.692, 8.065], [5.074, 0.471, 3.818], [4.213, 8.809, 8.839], [7.08, 9.674, 10.526], [4.983, 3.395, 6.528], [3.729, 1.99, 2.383], [6.241, 6.626, 8.969], [2.519, 10.709, 3.538], [3.094, 7.949, 2.197], [0.616, 4.104, 3.162], [1.608, 8.953, 7.554], [9.513, 2.423, 3.945], [7.911, 6.91, 5.855], [5.77, 8.248, 4.617], [6.055, 8.813, 7.255], [9.775, 5.279, 4.701], [7.333, 4.921, 10.706], [8.917, 8.947, 1.604], [0.136, 1.93, 10.126], [5.461, 0.669, 8.847], [10.258, 5.95, 1.512], [9.212, 0.385, 8.743], [9.293, 3.064, 8.167], [9.248, 3.613, 1.373], [1.276, 6.305, 3.539], [2.949, 2.298, 10.469], [0.976, 0.601, 5.563], [2.194, 5.399, 1.231], [5.346, 5.672, 3.756], [6.078, 3.395, 1.734], [1.195, 6.444, 6.184], [0.286, 3.487, 6.104], [9.896, 10.552, 3.947], [7.463, 7.125, 0.666], [2.353, 7.903, 10.559], [1.257, 0.841, 8.32], [6.326, 8.973, 2.22], [7.712, 4.303, 5.852], [7.981, 5.061, 2.861], [5.03, 6.377, 6.383], [5.463, 3.383, 9.439], [3.702, 10.678, 6.768], [2.682, 4.541, 5.745], [7.281, 0.718, 2.855], [5.348, 1.164, 0.816], [3.14, 2.55, 7.729], [0.865, 9.456, 2.169], [6.827, 1.959, 7.176], [6.211, 2.918, 4.102], [7.669, 1.943, 10.472], [4.914, 6.248, 0.505], [9.784, 8.857, 6.394], [3.407, 7.123, 4.865], [1.273, 8.724, 4.771]], "Si": [[3.404, 3.154, 6.22], [7.422, 8.755, 1.086], [10.709, 0.476, 9.329], [10.444, 4.038, 7.639], [0.916, 5.424, 2.18], [3.673, 1.353, 0.804], [6.341, 6.263, 10.491], [5.025, 6.826, 4.794], [3.57, 1.108, 3.79], [8.706, 5.543, 5.948]]}}, "run_times": ["melt and quench on the learned potential PET-MAD-S 1.6 (with VASP's single points, to correct its pressure), 6 runs (97 to 100 atoms): 4,912 to 6,642 s each on 4 vCPUs (AMD EPYC, Intel Xeon).", "r²SCAN+rVV10 relaxation in VASP, 6 runs (97 to 100 atoms): 165 to 815 s each on 16 vCPUs (AMD EPYC, Intel Xeon).", "r²SCAN response to a field in VASP, 4 runs (100 atoms): 798 to 1,053 s each on 16 vCPUs (AMD EPYC).", "r²SCAN response to a field in VASP (again, by damped steps, as the Born charges had missed their sum rule) (100 atoms): 676 s on 16 vCPUs (Intel Xeon).", "r²SCAN+rVV10 force constants in VASP, 4 runs (100 atoms): 365 to 678 s each on 16 vCPUs (AMD EPYC).", "r²SCAN+rVV10 elastic constants in VASP, 6 runs (97 to 100 atoms): 517 to 999 s each on 16 vCPUs (AMD EPYC, Intel Xeon).", "HSE06 levels in VASP, 4 runs (100 atoms): 101 to 207 s each on 16 vCPUs (AMD EPYC, Intel Xeon).", "r²SCAN optical spectrum in VASP, 4 runs (100 atoms): 263 to 502 s each on 16 vCPUs (AMD EPYC, Intel Xeon)."]}